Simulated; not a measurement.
{"formula": "AgSn", "space_group": "P2_1/m", "property": "Bader charges", "method": {"name": "r²SCAN, with Bader's analysis of the density", "program": "our DFT code", "known_error": "In our tests on over 100 crystals, our DFT code's and VASP's mean charges of an element differed by 0.01 e in the median, and by about 0.3 e at most, in perchlorates, where our DFT code's match a calculation with all the electrons."}, "notes": ["A Bader charge is not an oxidation state: in a salt it's usually smaller, and in an alloy it also counts how the atoms share the space.", "Our own script averages the atoms' charges, and gives any maximum of the density on a bond between two like atoms of a non-metal or metalloid to those atoms.", "Electrons between the atoms, as in an electride, count as an atom's unless the density has a maximum there.", "The values leave out spin–orbit coupling.", "The remaining notes are on the crystal's structure and ground state.", "r²SCAN puts grey tin, the reference for Sn, about 0.1 eV per atom too far below white tin, the metal (against the real difference in Mehl et al., arXiv:2010.07168). So a metal's formation energy can be about 0.1 eV too high for each Sn atom, as our fit to measured intermetallics also finds, with a wide scatter. That changes its energy above the hull only where elemental Sn is a competing phase."], "caution": "The crystal's structure or ground state is in some doubt; see the notes after the results.", "values": {"mean_charges_e": {"Ag": -0.2, "Sn": 0.2}, "mean_basin_volumes_Å3": {"Ag": 20.1, "Sn": 23.8}}, "structure": {"cell": {"a": 4.752, "b": 3.288, "c": 5.979, "beta": 109.86}, "sites": [["Ag", "2e", 0.1951, 0.25, 0.1887], ["Sn", "2e", 0.2655, 0.25, 0.7069]], "relaxed_in": "r²SCAN", "starting_structure": "a calculated one from the Alexandria database"}, "ground_state": {"method": "r²SCAN", "program": "our DFT code", "energy_above_hull_meV_per_atom": 115, "magnetic_order": "none"}, "notes_on_the_results": {"notes": ["The remaining notes are on the crystal's structure and ground state.", "Another structure of this formula, one built by analogy with a form of AuSn, in space group P6_3/mmc, lies 16 meV per atom below the crystal."]}, "run_times": {"this_property": ["Our DFT code, r²SCAN single point with Bader charges (4 atoms, 2,400 k-points): 19 s on 16 vCPUs (Intel Xeon)."]}}